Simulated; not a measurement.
{"series": "A free film of a compound in the phase non-polar orthorhombic (Pbcn) with (010) faces, 6 layers of cations thick, at its crystal's own lattice, with 1 × (H2O taken up) on each face of the cell", "what_changes": "the compound", "about": "These values are gathered from the members' own records, and the series may have further members that aren't given here. A pair of members is compared in the methods that have both. The methods disagree on it if two put it in opposite orders, each by more than any stated margin, and it's otherwise too close to tell if one is within that margin. Signs are counted likewise. A percentage is null where the mean size is within the margin. Agreement between methods doesn't show that they're right.", "quantities": [{"quantity": "the mean surface energy of its two faces, against free H2O at 0 K, in J/m²", "methods_and_checks": ["Single points, in VASP unless another code is named, on r²SCAN+rVV10 structures that the learned potential PET-MAD searched, at 0 K with static nuclei. One-shot HSE06 is HSE06's energy and levels on r²SCAN+rVV10's orbitals, without self-consistency. r²SCAN+rVV10's adsorption energies of water, with no vibrations, against 10 heats measured on oxides' powders: 39% off on average (our mark is 25%), and 10 are too large in size; the changes between them are 59% off (mark 50%), and 26 of 33 go the right way. This missed our marks. r²SCAN+rVV10's adsorption energies of water and ammonia, with no vibrations, against 6 from thermal desorption off single faces of TiO2 and MgO: 24% off on average (our mark is 25%), and 5 are too large in size; the changes between them are 40% off (mark 50%), and 6 of 6 go the right way. This met our marks. r²SCAN+rVV10's surface energies with water, against 7 measured on powders: 62% off on average (our mark is 25%), and 0 are too large in size; the changes between them are 92% off (mark 50%), and 13 of 17 go the right way. This missed our marks. A search with twice the effort, from another seed, found a lower form, by over 0.02 J/m², in 3 of 34 films with an ending or moved ions that keep their phase. The largest gain was 0.09 J/m², or 8% of their mean surface energy. The records give the forms so found, but a film with no such start may have missed as much."], "members": [{"member": "HfO2", "note": "A film that we count as having left this phase is 0.27 J/m² lower in r²SCAN+rVV10. Any faces with which it leaves its phase are passed over, so its faces needn't be those that it has at other thicknesses.", "r²SCAN+rVV10": 0.706, "r²SCAN": 0.632, "PBEsol": 0.472, "LDA": 0.333, "one-shot HSE06": 0.679, "HSE06": 0.674}, {"member": "ZrO2", "note": "A film that we count as having left this phase is 0.61 J/m² lower in r²SCAN+rVV10. ZrO2's free Pbcn crystal isn't quite a minimum in r²SCAN+rVV10. Any faces with which it leaves its phase are passed over, so its faces needn't be those that it has at other thicknesses.", "r²SCAN+rVV10": 0.739, "r²SCAN": 0.58, "PBEsol": 0.534, "LDA": 0.569, "one-shot HSE06": 0.512, "HSE06": 0.509}, {"member": "Hf0.5Zr0.5O2", "note": "A film that we count as having left this phase is 0.30 J/m² lower in r²SCAN+rVV10. Any faces with which it leaves its phase are passed over, so its faces needn't be those that it has at other thicknesses. The bare film that its change counts from is only metastable, 0.08 J/m² over one that has left the phase, in r²SCAN+rVV10.", "r²SCAN+rVV10": 0.599, "r²SCAN": 0.526, "PBEsol": 0.391, "LDA": 0.255, "one-shot HSE06": 0.574, "HSE06": 0.564}], "agreement": {"margin": 0.02, "all methods": {"on_each_member's_sign": {"agree": 3, "disagree": 0}, "on_each_pair's_order": {"agree": 1, "disagree": 2}}, "r²SCAN against r²SCAN+rVV10": {"on_each_member's_sign": {"agree": 3, "disagree": 0}, "on_each_pair's_order": {"agree": 2, "disagree": 1}, "mean_difference": -0.102, "mean_absolute_difference_as_percent_of_the_mean_size": 15.0, "mean_absolute_difference_in_changes_between_members_as_percent_of_their_mean_size": 61.4}, "PBEsol against r²SCAN+rVV10": {"on_each_member's_sign": {"agree": 3, "disagree": 0}, "on_each_pair's_order": {"agree": 3, "disagree": 0}, "mean_difference": -0.216, "mean_absolute_difference_as_percent_of_the_mean_size": 31.7, "mean_absolute_difference_in_changes_between_members_as_percent_of_their_mean_size": 20.7}, "LDA against r²SCAN+rVV10": {"on_each_member's_sign": {"agree": 3, "disagree": 0}, "on_each_pair's_order": {"agree": 3, "disagree": 0}, "mean_difference": -0.296, "mean_absolute_difference_as_percent_of_the_mean_size": 43.4, "mean_absolute_difference_in_changes_between_members_as_percent_of_their_mean_size": 145.0}, "one-shot HSE06 against r²SCAN+rVV10": {"on_each_member's_sign": {"agree": 3, "disagree": 0}, "on_each_pair's_order": {"agree": 1, "disagree": 2}, "mean_difference": -0.093, "mean_absolute_difference_as_percent_of_the_mean_size": 13.6, "mean_absolute_difference_in_changes_between_members_as_percent_of_their_mean_size": 144.3}, "HSE06 against r²SCAN+rVV10": {"on_each_member's_sign": {"agree": 3, "disagree": 0}, "on_each_pair's_order": {"agree": 1, "disagree": 2}, "mean_difference": -0.099, "mean_absolute_difference_as_percent_of_the_mean_size": 14.5, "mean_absolute_difference_in_changes_between_members_as_percent_of_their_mean_size": 141.4}}}, {"quantity": "the film's energy over the compound's usual crystal, against free H2O at 0 K, in meV per cation", "methods_and_checks": ["Single points, in VASP unless another code is named, on r²SCAN+rVV10 structures that the learned potential PET-MAD searched, at 0 K with static nuclei. One-shot HSE06 is HSE06's energy and levels on r²SCAN+rVV10's orbitals, without self-consistency. r²SCAN+rVV10's adsorption energies of water, with no vibrations, against 10 heats measured on oxides' powders: 39% off on average (our mark is 25%), and 10 are too large in size; the changes between them are 59% off (mark 50%), and 26 of 33 go the right way. This missed our marks. r²SCAN+rVV10's adsorption energies of water and ammonia, with no vibrations, against 6 from thermal desorption off single faces of TiO2 and MgO: 24% off on average (our mark is 25%), and 5 are too large in size; the changes between them are 40% off (mark 50%), and 6 of 6 go the right way. This met our marks. r²SCAN+rVV10's surface energies with water, against 7 measured on powders: 62% off on average (our mark is 25%), and 0 are too large in size; the changes between them are 92% off (mark 50%), and 13 of 17 go the right way. This missed our marks. A search with twice the effort, from another seed, found a lower form, by over 0.02 J/m², in 3 of 34 films with an ending or moved ions that keep their phase. The largest gain was 0.09 J/m², or 8% of their mean surface energy. The records give the forms so found, but a film with no such start may have missed as much."], "members": [{"member": "HfO2", "note": "A film that we count as having left this phase is 0.27 J/m² lower in r²SCAN+rVV10. Any faces with which it leaves its phase are passed over, so its faces needn't be those that it has at other thicknesses.", "r²SCAN+rVV10": 307.7, "r²SCAN": 260.3, "PBEsol": 258.4, "LDA": 273.2, "one-shot HSE06": 245.5, "HSE06": 244.4}, {"member": "ZrO2", "note": "A film that we count as having left this phase is 0.61 J/m² lower in r²SCAN+rVV10. ZrO2's free Pbcn crystal isn't quite a minimum in r²SCAN+rVV10. Any faces with which it leaves its phase are passed over, so its faces needn't be those that it has at other thicknesses.", "r²SCAN+rVV10": 342.9, "r²SCAN": 283.1, "PBEsol": 304.2, "LDA": 352.4, "one-shot HSE06": 247.3, "HSE06": 250.0}, {"member": "Hf0.5Zr0.5O2", "note": "A film that we count as having left this phase is 0.30 J/m² lower in r²SCAN+rVV10. Any faces with which it leaves its phase are passed over, so its faces needn't be those that it has at other thicknesses. The bare film that its change counts from is only metastable, 0.08 J/m² over one that has left the phase, in r²SCAN+rVV10.", "r²SCAN+rVV10": 292.7, "r²SCAN": 248.3, "PBEsol": 251.1, "LDA": 262.9, "one-shot HSE06": 236.0, "HSE06": 235.5}], "agreement": {"margin": 3.0, "all methods": {"on_each_member's_sign": {"agree": 3, "disagree": 0}, "on_each_pair's_order": {"agree": 2, "disagree": 0, "too_close_to_tell": 1}}, "r²SCAN against r²SCAN+rVV10": {"on_each_member's_sign": {"agree": 3, "disagree": 0}, "on_each_pair's_order": {"agree": 3, "disagree": 0}, "mean_difference": -50.5, "mean_absolute_difference_as_percent_of_the_mean_size": 16.1, "mean_absolute_difference_in_changes_between_members_as_percent_of_their_mean_size": 30.7}, "PBEsol against r²SCAN+rVV10": {"on_each_member's_sign": {"agree": 3, "disagree": 0}, "on_each_pair's_order": {"agree": 3, "disagree": 0}, "mean_difference": -43.2, "mean_absolute_difference_as_percent_of_the_mean_size": 13.7, "mean_absolute_difference_in_changes_between_members_as_percent_of_their_mean_size": 21.1}, "LDA against r²SCAN+rVV10": {"on_each_member's_sign": {"agree": 3, "disagree": 0}, "on_each_pair's_order": {"agree": 3, "disagree": 0}, "mean_difference": -18.3, "mean_absolute_difference_as_percent_of_the_mean_size": 7.8, "mean_absolute_difference_in_changes_between_members_as_percent_of_their_mean_size": 87.6}, "one-shot HSE06 against r²SCAN+rVV10": {"on_each_member's_sign": {"agree": 3, "disagree": 0}, "on_each_pair's_order": {"agree": 2, "disagree": 0, "too_close_to_tell": 1}, "mean_difference": -71.5, "mean_absolute_difference_as_percent_of_the_mean_size": 22.7, "mean_absolute_difference_in_changes_between_members_as_percent_of_their_mean_size": 77.5}, "HSE06 against r²SCAN+rVV10": {"on_each_member's_sign": {"agree": 3, "disagree": 0}, "on_each_pair's_order": {"agree": 3, "disagree": 0}, "mean_difference": -71.1, "mean_absolute_difference_as_percent_of_the_mean_size": 22.6, "mean_absolute_difference_in_changes_between_members_as_percent_of_their_mean_size": 71.1}}}, {"quantity": "the film's gap, in eV", "methods_and_checks": ["Single points, in VASP unless another code is named, on r²SCAN+rVV10 structures that the learned potential PET-MAD searched, at 0 K with static nuclei. One-shot HSE06 is HSE06's energy and levels on r²SCAN+rVV10's orbitals, without self-consistency. The crystals' ionisation energies in HSE06, one-shot or self-consistent, against 9 from photoemission on oxides and GaN: 7% off on average (our mark is 10%), and 3 are too large in size; the changes between them are 71% off (mark 50%), and 24 of 27 go the right way. This missed our marks. A search with twice the effort, from another seed, found a lower form, by over 0.02 J/m², in 3 of 34 films with an ending or moved ions that keep their phase. The largest gain was 0.09 J/m², or 8% of their mean surface energy. The records give the forms so found, but a film with no such start may have missed as much. With hydrogen on the faces, the levels depend on which of several nearly tied arrangements is lowest. In 33 of our first 94 watered films with several forms, those within 0.1 eV of each other differed by over 0.5 eV in the vacuum's step, and by up to 1.9 eV, or 30% of an ionisation energy. One-shot gaps are wider than self-consistent ones by 10% in TiO2, 32% in CeO2, and within 5% of them in our other compounds that had both."], "members": [{"member": "HfO2", "note": "A film that we count as having left this phase is 0.27 J/m² lower in r²SCAN+rVV10. Any faces with which it leaves its phase are passed over, so its faces needn't be those that it has at other thicknesses.", "r²SCAN+rVV10": 4.78, "one-shot HSE06": 6.04, "HSE06": 5.91}, {"member": "ZrO2", "note": "A film that we count as having left this phase is 0.61 J/m² lower in r²SCAN+rVV10. ZrO2's free Pbcn crystal isn't quite a minimum in r²SCAN+rVV10. Any faces with which it leaves its phase are passed over, so its faces needn't be those that it has at other thicknesses.", "r²SCAN+rVV10": 4.81, "one-shot HSE06": 6.1, "HSE06": 5.96}, {"member": "Hf0.5Zr0.5O2", "note": "A film that we count as having left this phase is 0.30 J/m² lower in r²SCAN+rVV10. Any faces with which it leaves its phase are passed over, so its faces needn't be those that it has at other thicknesses. The bare film that its change counts from is only metastable, 0.08 J/m² over one that has left the phase, in r²SCAN+rVV10.", "r²SCAN+rVV10": 4.12, "one-shot HSE06": 5.4, "HSE06": 5.25}], "agreement": {"margin": 0.05, "all methods": {"on_each_member's_sign": {"agree": 3, "disagree": 0}, "on_each_pair's_order": {"agree": 2, "disagree": 0, "too_close_to_tell": 1}}, "one-shot HSE06 against r²SCAN+rVV10": {"on_each_member's_sign": {"agree": 3, "disagree": 0}, "on_each_pair's_order": {"agree": 2, "disagree": 0, "too_close_to_tell": 1}, "mean_difference": 1.28, "mean_absolute_difference_as_percent_of_the_mean_size": 27.9, "mean_absolute_difference_in_changes_between_members_as_percent_of_their_mean_size": 4.3}, "HSE06 against r²SCAN+rVV10": {"on_each_member's_sign": {"agree": 3, "disagree": 0}, "on_each_pair's_order": {"agree": 2, "disagree": 0, "too_close_to_tell": 1}, "mean_difference": 1.14, "mean_absolute_difference_as_percent_of_the_mean_size": 24.9, "mean_absolute_difference_in_changes_between_members_as_percent_of_their_mean_size": 2.9}}}, {"quantity": "the crystal's ionisation energy through the film's faces, as their mean, in eV", "methods_and_checks": ["Single points, in VASP unless another code is named, on r²SCAN+rVV10 structures that the learned potential PET-MAD searched, at 0 K with static nuclei. One-shot HSE06 is HSE06's energy and levels on r²SCAN+rVV10's orbitals, without self-consistency. The crystals' ionisation energies in HSE06, one-shot or self-consistent, against 9 from photoemission on oxides and GaN: 7% off on average (our mark is 10%), and 3 are too large in size; the changes between them are 71% off (mark 50%), and 24 of 27 go the right way. This missed our marks. A search with twice the effort, from another seed, found a lower form, by over 0.02 J/m², in 3 of 34 films with an ending or moved ions that keep their phase. The largest gain was 0.09 J/m², or 8% of their mean surface energy. The records give the forms so found, but a film with no such start may have missed as much. With hydrogen on the faces, the levels depend on which of several nearly tied arrangements is lowest. In 33 of our first 94 watered films with several forms, those within 0.1 eV of each other differed by over 0.5 eV in the vacuum's step, and by up to 1.9 eV, or 30% of an ionisation energy. One-shot gaps are wider than self-consistent ones by 10% in TiO2, 32% in CeO2, and within 5% of them in our other compounds that had both."], "members": [{"member": "HfO2", "note": "A film that we count as having left this phase is 0.27 J/m² lower in r²SCAN+rVV10. Any faces with which it leaves its phase are passed over, so its faces needn't be those that it has at other thicknesses.", "r²SCAN+rVV10": 7.35, "one-shot HSE06": 8.09, "HSE06": 8.08}, {"member": "ZrO2", "note": "A film that we count as having left this phase is 0.61 J/m² lower in r²SCAN+rVV10. ZrO2's free Pbcn crystal isn't quite a minimum in r²SCAN+rVV10. Any faces with which it leaves its phase are passed over, so its faces needn't be those that it has at other thicknesses.", "r²SCAN+rVV10": 7.54, "one-shot HSE06": 8.29, "HSE06": 8.36}, {"member": "Hf0.5Zr0.5O2", "note": "A film that we count as having left this phase is 0.30 J/m² lower in r²SCAN+rVV10. Any faces with which it leaves its phase are passed over, so its faces needn't be those that it has at other thicknesses. The bare film that its change counts from is only metastable, 0.08 J/m² over one that has left the phase, in r²SCAN+rVV10.", "r²SCAN+rVV10": 7.65, "one-shot HSE06": 8.41, "HSE06": 8.42}], "agreement": {"margin": 0.05, "all methods": {"on_each_member's_sign": {"agree": 3, "disagree": 0}, "on_each_pair's_order": {"agree": 3, "disagree": 0}}, "one-shot HSE06 against r²SCAN+rVV10": {"on_each_member's_sign": {"agree": 3, "disagree": 0}, "on_each_pair's_order": {"agree": 3, "disagree": 0}, "mean_difference": 0.75, "mean_absolute_difference_as_percent_of_the_mean_size": 10.0, "mean_absolute_difference_in_changes_between_members_as_percent_of_their_mean_size": 6.7}, "HSE06 against r²SCAN+rVV10": {"on_each_member's_sign": {"agree": 3, "disagree": 0}, "on_each_pair's_order": {"agree": 3, "disagree": 0}, "mean_difference": 0.773, "mean_absolute_difference_as_percent_of_the_mean_size": 10.3, "mean_absolute_difference_in_changes_between_members_as_percent_of_their_mean_size": 30.0}}}, {"quantity": "the energy of the change from the bare film, against free H2O at 0 K, in eV for each (H2O taken up)", "methods_and_checks": ["Single points, in VASP unless another code is named, on r²SCAN+rVV10 structures that the learned potential PET-MAD searched, at 0 K with static nuclei. One-shot HSE06 is HSE06's energy and levels on r²SCAN+rVV10's orbitals, without self-consistency. r²SCAN+rVV10's adsorption energies of water, with no vibrations, against 10 heats measured on oxides' powders: 39% off on average (our mark is 25%), and 10 are too large in size; the changes between them are 59% off (mark 50%), and 26 of 33 go the right way. This missed our marks. r²SCAN+rVV10's adsorption energies of water and ammonia, with no vibrations, against 6 from thermal desorption off single faces of TiO2 and MgO: 24% off on average (our mark is 25%), and 5 are too large in size; the changes between them are 40% off (mark 50%), and 6 of 6 go the right way. This met our marks. r²SCAN+rVV10's surface energies with water, against 7 measured on powders: 62% off on average (our mark is 25%), and 0 are too large in size; the changes between them are 92% off (mark 50%), and 13 of 17 go the right way. This missed our marks. A search with twice the effort, from another seed, found a lower form, by over 0.02 J/m², in 3 of 34 films with an ending or moved ions that keep their phase. The largest gain was 0.09 J/m², or 8% of their mean surface energy. The records give the forms so found, but a film with no such start may have missed as much."], "members": [{"member": "HfO2", "note": "A film that we count as having left this phase is 0.27 J/m² lower in r²SCAN+rVV10. Any faces with which it leaves its phase are passed over, so its faces needn't be those that it has at other thicknesses.", "r²SCAN+rVV10": -1.65, "r²SCAN": -1.432, "PBEsol": -1.508, "LDA": -2.054, "one-shot HSE06": -1.172, "HSE06": -1.174}, {"member": "Hf0.5Zr0.5O2", "note": "A film that we count as having left this phase is 0.30 J/m² lower in r²SCAN+rVV10. Any faces with which it leaves its phase are passed over, so its faces needn't be those that it has at other thicknesses. The bare film that its change counts from is only metastable, 0.08 J/m² over one that has left the phase, in r²SCAN+rVV10.", "r²SCAN+rVV10": -1.652, "r²SCAN": -1.444, "PBEsol": -1.5, "LDA": -2.045, "one-shot HSE06": -1.214, "HSE06": -1.223}], "agreement": {"margin": 0.03, "all methods": {"on_each_member's_sign": {"agree": 2, "disagree": 0}, "on_each_pair's_order": {"agree": 0, "disagree": 0, "too_close_to_tell": 1}}, "r²SCAN against r²SCAN+rVV10": {"on_each_member's_sign": {"agree": 2, "disagree": 0}, "on_each_pair's_order": {"agree": 0, "disagree": 0, "too_close_to_tell": 1}, "mean_difference": 0.213, "mean_absolute_difference_as_percent_of_the_mean_size": 12.9, "mean_absolute_difference_in_changes_between_members_as_percent_of_their_mean_size": null}, "PBEsol against r²SCAN+rVV10": {"on_each_member's_sign": {"agree": 2, "disagree": 0}, "on_each_pair's_order": {"agree": 0, "disagree": 0, "too_close_to_tell": 1}, "mean_difference": 0.147, "mean_absolute_difference_as_percent_of_the_mean_size": 8.9, "mean_absolute_difference_in_changes_between_members_as_percent_of_their_mean_size": null}, "LDA against r²SCAN+rVV10": {"on_each_member's_sign": {"agree": 2, "disagree": 0}, "on_each_pair's_order": {"agree": 0, "disagree": 0, "too_close_to_tell": 1}, "mean_difference": -0.398, "mean_absolute_difference_as_percent_of_the_mean_size": 24.1, "mean_absolute_difference_in_changes_between_members_as_percent_of_their_mean_size": null}, "one-shot HSE06 against r²SCAN+rVV10": {"on_each_member's_sign": {"agree": 2, "disagree": 0}, "on_each_pair's_order": {"agree": 0, "disagree": 0, "too_close_to_tell": 1}, "mean_difference": 0.458, "mean_absolute_difference_as_percent_of_the_mean_size": 27.7, "mean_absolute_difference_in_changes_between_members_as_percent_of_their_mean_size": null}, "HSE06 against r²SCAN+rVV10": {"on_each_member's_sign": {"agree": 2, "disagree": 0}, "on_each_pair's_order": {"agree": 0, "disagree": 0, "too_close_to_tell": 1}, "mean_difference": 0.452, "mean_absolute_difference_as_percent_of_the_mean_size": 27.4, "mean_absolute_difference_in_changes_between_members_as_percent_of_their_mean_size": null}}}, {"quantity": "the mean surface stress, in N/m", "methods_and_checks": ["Single points, in VASP unless another code is named, on r²SCAN+rVV10 structures that the learned potential PET-MAD searched, at 0 K with static nuclei. One-shot HSE06 is HSE06's energy and levels on r²SCAN+rVV10's orbitals, without self-consistency. It hasn't been checked against measurements. A search with twice the effort, from another seed, found a lower form, by over 0.02 J/m², in 3 of 34 films with an ending or moved ions that keep their phase. The largest gain was 0.09 J/m², or 8% of their mean surface energy. The records give the forms so found, but a film with no such start may have missed as much."], "members": [{"member": "HfO2", "note": "A film that we count as having left this phase is 0.27 J/m² lower in r²SCAN+rVV10. Any faces with which it leaves its phase are passed over, so its faces needn't be those that it has at other thicknesses.", "r²SCAN+rVV10": 0.79}, {"member": "ZrO2", "note": "A film that we count as having left this phase is 0.61 J/m² lower in r²SCAN+rVV10. ZrO2's free Pbcn crystal isn't quite a minimum in r²SCAN+rVV10. Any faces with which it leaves its phase are passed over, so its faces needn't be those that it has at other thicknesses.", "r²SCAN+rVV10": -1.07}, {"member": "Hf0.5Zr0.5O2", "note": "A film that we count as having left this phase is 0.30 J/m² lower in r²SCAN+rVV10. Any faces with which it leaves its phase are passed over, so its faces needn't be those that it has at other thicknesses. The bare film that its change counts from is only metastable, 0.08 J/m² over one that has left the phase, in r²SCAN+rVV10.", "r²SCAN+rVV10": 0.08}]}]}